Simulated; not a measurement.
{"property": "hyperfine couplings of a paramagnetic defect, as ESR and ENDOR would see them", "host": "wurtzite AlN", "formula": "AlN", "defect": "Mg on a site of Al next to S on a site of N", "symbol": "Mg_Al–S_N", "charge": 1, "spin_S": "1/2", "method": "Every coupling is calculated by DFT, and not measured, in the plane-wave PAW program VASP 6.6.1 (a patched build), with the tensors as in Szász, Hornos, Marsman and Gali (Phys. Rev. B 88, 075202). Each is under its method's name: the screened hybrid HSE06; DD-PBE0, an unscreened hybrid with a share of 1/ε∞ = 0.236 of exact exchange (with ε∞ from r²SCAN in our DFT code); the meta-GGA r²SCAN; or the GGA PBEsol. With less exact exchange a trapped carrier tends to spread further. The cell has 160 sites, on r²SCAN's lattice from our DFT code, with the Γ point alone, a cutoff of 405 eV and the PAW files Al_GW, Mg_pv, N and S_GW. The starting structure and the spin came from an earlier search over sites, shapes and spins, in r²SCAN and HSE06 in our DFT code. HSE06 relaxed it at that spin, aiming at forces under 0.05 eV/Å. Each method was then made self-consistent at that one structure and spin, from HSE06's orbitals. To show the one k-point's error, which is probably smaller in the hybrids, PBEsol was also run on a 2×2×2 Monkhorst–Pack mesh. The contact term includes VASP's perturbative term for the core's polarisation at N, which VASP finds with a GGA's potential in every method. It leaves out the frozen core's polarisation at Al, Mg and S. The calculation is scalar-relativistic, with no spin–orbit coupling, and so has no g shift and no orbital term. It has no vibrations either. Nuclear spins, moments and abundances are from EasySpin's table, after Stone (IAEA INDC(NDS)-0658 and 0650).", "lab_check": "For nuclei other than transition-metal guests' own, the method passed its check against 73 measured couplings of 45 centres: HSE06's median error in a coupling's size was 7%, with 65 within 30%. DD-PBE0's was 7%, r²SCAN's 10% and PBEsol's 19%. HSE06's median error in 16 measured quadrupole couplings' sizes was 8%, and 58 of 71 centres had the point group of their source's model. Signs weren't checked, and many of the measured values were read from abstracts or from others' tables. Another 8 measured centres have no finished calculation.", "known_error": "In tests in HSE06 on a few centres, the largest coupling of the atom with the most spin changed by up to 7% in a cell twice as large (5 centres, in SiC, AlN, Si₃N₄ and HfO₂), by up to 3% with a higher cutoff and finer grids (9 centres), and by under 1% when relaxed further (10). In the first two of those tests, weaker couplings changed by up to 11% and 6%. All of those were at the Γ point. For five more centres in smaller cells of InGaZnO₄, In₂O₃ and ZnO, three of them at a mean-value point, the higher cutoff and finer grids changed none by over 4%. In narrower gaps the spin reaches further, and the errors are larger: for Se⁺ in Si, in PBEsol, 512 sites on a mesh changed the nearest Si's coupling by about 20%, and a weaker one by over a factor of two. Each PAW file was tested on a few small radicals or free ions, against all-electron X2C in PySCF in the same functional, with the coupling's operator by our own code. Each isotope below has VASP's error in a for the worst test with s-like spin, and for the worst with pure p or d spin, whose a comes from polarisation alone, where there was such a test. Those errors are percentages of the all-electron HSE06 value, and a positive one lies on the side away from zero. With p or d spin, much of r²SCAN's and PBEsol's difference from HSE06 in a is this error in the core's treatment, so b and the atoms' spins compare the functionals more fairly. The field gradients weren't tested in that way. Quadrupole couplings of B, Zn, Ga, Ge and In may be somewhat off. Searching 61 defects again, with three times the random moves, found a lower state at 7 of their 183 stable charges (4%).", "definitions": "Couplings are for H = S·A·I, with the state's whole spin S, and include the sign of the isotope's magnetic moment. The isotropic part a is the contact term. The axial part b is half of the dipolar principal value of largest size, so an axial tensor has a + 2b along its axis and a − b across it. At g = 2, 28.0 MHz splits a line by 1 mT. Vzz is the electric field gradient's principal value of largest size, and η is |Vxx − Vyy|/|Vzz|. In the methods other than HSE06, b and Vzz are from the principal values whose axes lie nearest to HSE06's. An atom's spin is the net spin, in electrons, of all the space that is nearer to it than to any other atom, so a vacancy's is shared among its neighbours. The parts by angular momentum are those within its PAW sphere, which misses much of a diffuse orbital and can take in some of a neighbour's. Places are in Å from the defect's middle. They and the axes are in the Cartesian frame of the primitive cell below. A small v is a vacancy.", "notes": ["The quadrupole coupling of Al may be somewhat too small, through its PAW file."], "structure_in_HSE06": {"in_words": "One Mg lies 0.58 Å from a 4-fold site of Al, with 4 N at 1.97 to 2.41 Å and 1 S at 2.35 Å. One S lies on a 4-fold site of N, with 3 Al at 2.19 to 2.22 Å and 1 Mg at 2.35 Å. Those two atoms are 2.35 Å apart.", "atoms_as_element_x_y_z_spin": ["Mg -0.05 0.03 -1.17 0.03", "S 0.05 -0.03 1.17 0.05", "N 0.01 1.99 -1.29 0.01", "N -1.72 -1.01 -1.29 0.01", "N 1.78 -1.03 -1.27 0.70", "Al 1.80 -1.05 2.00 0.00", "Al -1.76 -1.04 1.97 0.00", "Al 0.01 2.05 1.97 0.00", "N -0.01 0.00 -3.59 0.01"]}, "spin_on_all_atoms_by_element": {"HSE06": {"Al": 0.0, "Mg": 0.03, "N": 0.92, "S": 0.05}, "DD-PBE0": {"Al": 0.0, "Mg": 0.03, "N": 0.92, "S": 0.05}, "r²SCAN": {"Al": 0.0, "Mg": 0.03, "N": 0.92, "S": 0.05}, "PBEsol": {"Al": 0.02, "Mg": 0.02, "N": 0.9, "S": 0.06}, "PBEsol on the mesh": {"Al": 0.03, "Mg": 0.02, "N": 0.89, "S": 0.07}}, "isotopes": {"³³S": {"I": "3/2", "γ/2π_MHz/T": 3.272, "Q_barn": -0.0678, "natural_abundance_percent": 0.76, "tests_on_radicals": {"with s-like spin": {"all_electron_a_in_HSE06_MHz": 230, "VASP's_error_percent": {"HSE06": 1, "r²SCAN": -3, "PBEsol": 3}}, "with pure p spin": {"all_electron_a_in_HSE06_MHz": 34.3, "VASP's_error_percent": {"HSE06": -1, "r²SCAN": -18, "PBEsol": 18}}, "VASP's_error_in_b_in_HSE06_percent": 0}}, "²⁵Mg": {"I": "5/2", "γ/2π_MHz/T": -2.608, "Q_barn": 0.199, "natural_abundance_percent": 10.0, "tests_on_radicals": {"with s-like spin": {"all_electron_a_in_HSE06_MHz": -177, "VASP's_error_percent": {"HSE06": 0, "r²SCAN": -6, "PBEsol": 0}}, "VASP's_error_in_b_in_HSE06_percent": 1}}, "¹⁴N": {"I": "1", "γ/2π_MHz/T": 3.078, "Q_barn": 0.02044, "natural_abundance_percent": 99.632, "tests_on_radicals": {"with s-like spin": {"all_electron_a_in_HSE06_MHz": 127, "VASP's_error_percent": {"HSE06": 2, "r²SCAN": 13, "PBEsol": 5}}, "with pure p spin": {"all_electron_a_in_HSE06_MHz": 26.2, "VASP's_error_percent": {"HSE06": 6, "r²SCAN": 67, "PBEsol": 22}}, "VASP's_error_in_b_in_HSE06_percent": 3}}, "²⁷Al": {"I": "5/2", "γ/2π_MHz/T": 11.103, "Q_barn": 0.1466, "natural_abundance_percent": 100.0, "tests_on_radicals": {"with s-like spin": {"all_electron_a_in_HSE06_MHz": 640, "VASP's_error_percent": {"HSE06": -1, "r²SCAN": -5, "PBEsol": 0}}, "with pure p spin": {"all_electron_a_in_HSE06_MHz": -118, "VASP's_error_percent": {"HSE06": 4, "r²SCAN": 11, "PBEsol": -4}}, "VASP's_error_in_b_in_HSE06_percent": 0}}}, "about_the_shells": "No symmetry was imposed on the runs. The approximate point group has those of the crystal's operations that keep the nearby atoms within 0.07 Å (0.2 Å in a flexible network, if its bonds match), and the main spins and their couplings within 15%, in HSE06 or on a mesh if one was run. Spins and tensors are averaged over it, since the supercell and its k-point often have less symmetry than the defect. Where they split like nuclei by more than that, the group found is too low. A shell is the nuclei of one element that lie about as far from the defect's middle and whose principal values match within about 5% of the largest, by symmetry or by chance. Its values are their mean, and its place, neighbours and axis are those of one of them. Only the defect's own atoms, those with the most spin and the most strongly coupled are given, and none that lies nearly as close to the defect's image in the next cell. The values are for one frozen structure, whose spin can be gathered on fewer atoms than ESR finds. A real centre that hops or tunnels between like distortions shows their average, and one on another of the host's sites may differ.", "approximate_point_group": "Cs", "shells": [{"nucleus": "³³S", "count": 1, "role": "the defect's own", "place_Å": "0.05 -0.03 1.17", "from_the_nearest_atom_with_the_most_spin_Å": 3.16, "neighbours": "3 Al at 2.19 to 2.22 Å and 1 Mg at 2.35 Å", "spin_on_each_atom": {"HSE06": 0.052, "DD-PBE0": 0.052, "r²SCAN": 0.052, "PBEsol": 0.059, "PBEsol on the mesh": 0.065}, "spin_in_its_sphere_in_HSE06": {"s": 0.003, "p": 0.038}, "isotropic_a_MHz": {"HSE06": 9.53, "DD-PBE0": 9.24, "r²SCAN": 9.1, "PBEsol": 5.94, "PBEsol on the mesh": 7.74}, "axial_b_MHz": {"HSE06": 6.23, "DD-PBE0": 6.21, "r²SCAN": 6.04, "PBEsol": 6.67, "PBEsol on the mesh": 7.18}, "principal_values_in_HSE06_MHz": [22.0, 3.36, 3.24], "axis_of_b_in_HSE06": "-0.45 0.26 0.85", "quadrupole_coupling_eQVzz/h_MHz": {"HSE06": -3.76, "DD-PBE0": -3.76, "r²SCAN": -3.72, "PBEsol": -3.81, "PBEsol on the mesh": -3.77}, "η_in_HSE06": 0.98}, {"nucleus": "²⁵Mg", "count": 1, "role": "the defect's own", "place_Å": "-0.05 0.03 -1.17", "from_the_nearest_atom_with_the_most_spin_Å": 2.12, "neighbours": "4 N at 1.97 to 2.41 Å and 1 S at 2.35 Å", "spin_on_each_atom": {"HSE06": 0.028, "DD-PBE0": 0.028, "r²SCAN": 0.025, "PBEsol": 0.021, "PBEsol on the mesh": 0.023}, "spin_in_its_sphere_in_HSE06": {"s": -0.001, "p": 0.008, "d": 0.005}, "isotropic_a_MHz": {"HSE06": 2.25, "DD-PBE0": 2.29, "r²SCAN": 3.04, "PBEsol": 1.57, "PBEsol on the mesh": -0.19}, "axial_b_MHz": {"HSE06": -2.06, "DD-PBE0": -2.05, "r²SCAN": -1.93, "PBEsol": -1.35, "PBEsol on the mesh": -1.26}, "principal_values_in_HSE06_MHz": [4.31, 4.3, -1.86], "axis_of_b_in_HSE06": "0.86 -0.50 -0.11", "quadrupole_coupling_eQVzz/h_MHz": {"HSE06": -19.3, "DD-PBE0": -19.2, "r²SCAN": -18.5, "PBEsol": -16.2, "PBEsol on the mesh": -16.1}, "η_in_HSE06": 0.31}, {"nucleus": "¹⁴N", "count": 1, "role": "the one with the most spin in HSE06", "place_Å": "1.78 -1.03 -1.27", "neighbours": "3 Al at 1.90 to 1.96 Å and 1 Mg at 2.12 Å", "spin_on_each_atom": {"HSE06": 0.698, "DD-PBE0": 0.695, "r²SCAN": 0.617, "PBEsol": 0.457, "PBEsol on the mesh": 0.465}, "spin_in_its_sphere_in_HSE06": {"s": 0.016, "p": 0.46}, "isotropic_a_MHz": {"HSE06": 18.0, "DD-PBE0": 17.4, "r²SCAN": 34.8, "PBEsol": 10.3, "PBEsol on the mesh": 10.3}, "core's_part_of_a_in_HSE06_MHz": -32.9, "axial_b_MHz": {"HSE06": 33.0, "DD-PBE0": 32.9, "r²SCAN": 29.9, "PBEsol": 21.3, "PBEsol on the mesh": 21.7}, "principal_values_in_HSE06_MHz": [84.1, -15.0, -14.9], "axis_of_b_in_HSE06": "0.75 -0.44 -0.49", "quadrupole_coupling_eQVzz/h_MHz": {"HSE06": 5.27, "DD-PBE0": 5.25, "r²SCAN": 4.56, "PBEsol": 3.11, "PBEsol on the mesh": 3.19}, "η_in_HSE06": 0.06}, {"nucleus": "²⁷Al", "count": 1, "place_Å": "1.59 -0.93 -3.22", "from_the_nearest_atom_with_the_most_spin_Å": 1.96, "neighbours": "4 N at 1.86 to 1.96 Å", "spin_on_each_atom": {"HSE06": 0.003, "DD-PBE0": 0.003, "r²SCAN": 0.001, "PBEsol": 0.004, "PBEsol on the mesh": 0.004}, "spin_in_its_sphere_in_HSE06": {"s": -0.003, "p": -0.001, "d": 0.005}, "isotropic_a_MHz": {"HSE06": -26.0, "DD-PBE0": -25.8, "r²SCAN": -24.7, "PBEsol": -16.8, "PBEsol on the mesh": -16.7}, "axial_b_MHz": {"HSE06": 2.6, "DD-PBE0": 2.59, "r²SCAN": 1.99, "PBEsol": 1.6, "PBEsol on the mesh": 1.77}, "principal_values_in_HSE06_MHz": [-28.7, -28.5, -20.8], "axis_of_b_in_HSE06": "0.07 -0.04 1.00", "quadrupole_coupling_eQVzz/h_MHz": {"HSE06": 10.9, "DD-PBE0": 10.8, "r²SCAN": 9.75, "PBEsol": 8.61, "PBEsol on the mesh": 8.73}, "η_in_HSE06": 0.23}, {"nucleus": "²⁷Al", "count": 2, "place_Å": "1.57 -2.79 -0.57", "from_the_nearest_atom_with_the_most_spin_Å": 1.9, "neighbours": "4 N at 1.87 to 1.90 Å", "spin_on_each_atom": {"HSE06": -0.004, "DD-PBE0": -0.004, "r²SCAN": -0.005, "PBEsol": -0.001, "PBEsol on the mesh": -0.001}, "spin_in_its_sphere_in_HSE06": {"s": -0.003, "p": -0.006, "d": 0.003}, "isotropic_a_MHz": {"HSE06": -26.3, "DD-PBE0": -26.2, "r²SCAN": -24.7, "PBEsol": -17.5, "PBEsol on the mesh": -17.6}, "axial_b_MHz": {"HSE06": 0.74, "DD-PBE0": 0.74, "r²SCAN": 0.49, "PBEsol": 0.39, "PBEsol on the mesh": 0.38}, "principal_values_in_HSE06_MHz": [-27.5, -26.6, -24.8], "axis_of_b_in_HSE06": "0.06 0.88 -0.47", "quadrupole_coupling_eQVzz/h_MHz": {"HSE06": 4.34, "DD-PBE0": 4.33, "r²SCAN": 3.65, "PBEsol": 2.87, "PBEsol on the mesh": 2.9}, "η_in_HSE06": 0.95}, {"nucleus": "¹⁴N", "count": 2, "place_Å": "3.13 -3.62 -1.19", "from_the_nearest_atom_with_the_most_spin_Å": 2.92, "neighbours": "4 Al at 1.87 to 1.90 Å", "spin_on_each_atom": {"HSE06": 0.043, "DD-PBE0": 0.043, "r²SCAN": 0.049, "PBEsol": 0.048, "PBEsol on the mesh": 0.047}, "spin_in_its_sphere_in_HSE06": {"s": 0.002, "p": 0.033}, "isotropic_a_MHz": {"HSE06": 1.79, "DD-PBE0": 1.72, "r²SCAN": 2.71, "PBEsol": 0.8, "PBEsol on the mesh": 0.87}, "core's_part_of_a_in_HSE06_MHz": -2.37, "axial_b_MHz": {"HSE06": 2.5, "DD-PBE0": 2.52, "r²SCAN": 2.83, "PBEsol": 2.56, "PBEsol on the mesh": 2.49}, "principal_values_in_HSE06_MHz": [6.79, -0.72, -0.71], "axis_of_b_in_HSE06": "-0.50 0.87 -0.01", "quadrupole_coupling_eQVzz/h_MHz": {"HSE06": 0.14, "DD-PBE0": 0.14, "r²SCAN": 0.16, "PBEsol": 0.13, "PBEsol on the mesh": 0.12}, "η_in_HSE06": 0.2}, {"nucleus": "¹⁴N", "count": 2, "place_Å": "1.56 -2.72 -3.69", "from_the_nearest_atom_with_the_most_spin_Å": 2.96, "neighbours": "4 Al at 1.86 to 1.90 Å", "spin_on_each_atom": {"HSE06": 0.027, "DD-PBE0": 0.027, "r²SCAN": 0.032, "PBEsol": 0.035, "PBEsol on the mesh": 0.034}, "spin_in_its_sphere_in_HSE06": {"s": 0.001, "p": 0.02}, "isotropic_a_MHz": {"HSE06": 0.97, "DD-PBE0": 0.92, "r²SCAN": 1.54, "PBEsol": 0.49, "PBEsol on the mesh": 0.55}, "core's_part_of_a_in_HSE06_MHz": -1.49, "axial_b_MHz": {"HSE06": 1.66, "DD-PBE0": 1.66, "r²SCAN": 1.88, "PBEsol": 1.92, "PBEsol on the mesh": 1.86}, "principal_values_in_HSE06_MHz": [4.28, -0.71, -0.67], "axis_of_b_in_HSE06": "0.14 0.59 0.79", "quadrupole_coupling_eQVzz/h_MHz": {"HSE06": -0.09, "DD-PBE0": -0.09, "r²SCAN": -0.08, "PBEsol": -0.09, "PBEsol on the mesh": -0.06}}, {"nucleus": "²⁷Al", "count": 2, "place_Å": "3.12 -5.41 -0.59", "from_the_nearest_atom_with_the_most_spin_Å": 4.63, "neighbours": "4 N at 1.87 to 1.90 Å", "spin_on_each_atom": {"HSE06": 0.003, "DD-PBE0": 0.003, "r²SCAN": 0.003, "PBEsol": 0.003, "PBEsol on the mesh": 0.003}, "spin_in_its_sphere_in_HSE06": {"p": 0.002, "d": 0.001}, "isotropic_a_MHz": {"HSE06": -1.6, "DD-PBE0": -1.53, "r²SCAN": -2.07, "PBEsol": -2.44, "PBEsol on the mesh": -1.14}, "axial_b_MHz": {"HSE06": 1.11, "DD-PBE0": 1.13, "r²SCAN": 1.18, "PBEsol": 1.04, "PBEsol on the mesh": 0.98}, "principal_values_in_HSE06_MHz": [-2.73, -2.7, 0.62], "axis_of_b_in_HSE06": "-0.08 0.95 -0.30", "quadrupole_coupling_eQVzz/h_MHz": {"HSE06": -2.48, "DD-PBE0": -2.49, "r²SCAN": -2.36, "PBEsol": -2.19, "PBEsol on the mesh": -2.15}, "η_in_HSE06": 0.71}], "agreement_between_methods": {"about": "Each is against HSE06. The overlap is 1 − Σ|s − s′|/Σ(|s| + |s′|) over all atoms, and is 1 where their spins are the same. The counts and the mean are over the shells above that have a principal value of 5 MHz or more in HSE06, and the mean is of the changes' sizes, in the principal value whose axis lies nearest to that of HSE06's largest. DD-PBE0 has nearly HSE06's share of exact exchange in this host, so their agreement is little test.", "DD-PBE0": {"overlap_of_the_atoms'_spins": 1.0, "shells_with_the_same_sign_of_a": "5 of 5", "same_strongest_shell": true, "mean_change_in_the_largest_principal_value_percent": 1}, "r²SCAN": {"overlap_of_the_atoms'_spins": 0.91, "shells_with_the_same_sign_of_a": "5 of 5", "same_strongest_shell": true, "mean_change_in_the_largest_principal_value_percent": 11}, "PBEsol": {"overlap_of_the_atoms'_spins": 0.76, "shells_with_the_same_sign_of_a": "5 of 5", "same_strongest_shell": true, "mean_change_in_the_largest_principal_value_percent": 27}}, "host_crystal": {"space_group": "P6_3mc", "primitive_cell_Å": ["3.1071 0.0000 0.0000", "-1.5536 2.6908 0.0000", "0.0000 0.0000 4.9789"], "supercell_matrix": [[-4, 0, 0], [1, -2, 2], [2, 5, 0]], "nearest_image_Å": 12.4}, "run_times": ["a rough start in PBEsol or PBEsol+U, an HSE06 relaxation, and the couplings in HSE06 and then in the three other methods, and in PBEsol on a mesh, in VASP (160 atoms): 2,436 s on 16 vCPUs (AMD EPYC)."]}